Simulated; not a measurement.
{"formula": "K2CoBr4", "space_group": "P2_1/m", "property": "magnetic ground state among collinear orders", "method": {"name": "r²SCAN+U+rVV10 (U = 2.3 eV on Co)", "program": "dft", "known_error": "On oxides and halides with a U in our tests, it told rightly whether a magnet has a net moment or is an antiferromagnet in 158 of 184, missed measured ordered moments by 0.3 μB on average, and gave an order to 10 of 11 that really have none. Its competing phases and elements may have used any of our builds. Put on one zero, their energies agreed within 0.13 meV per atom in nine of ten, but about one magnetic run in fifty ended in another state."}, "notes": ["The moments are spins alone, and a site's is that within a sphere whose radius is about 0.4 of its atom's shortest bond.", "A label such as Br1 counts that element's sites, in the structure's order.", "In our tests on five chlorides and bromides, the gap in r²SCAN with a U was up to 1.5 eV too narrow."], "caution": "Some of these results are doubtful; see the notes after them.", "values": {"magnetic_order": "antiferromagnetic", "kind_of_order_is_decided_in_this_method": true, "net_moment_μB_per_formula_unit": 0.0, "site_moments_μB": {"Co": [2.59, -2.59], "Br1": [0.04, -0.04], "Br2": [0.04, -0.04], "Br3": [0.04, -0.04]}, "list_of_orders": [{"order": "the ground state's order (spins opposed in half of the Co–Co pairs at 5.80 Å, half at 6.40 Å, half at 6.64 Å and all at 7.21 Å)", "energy_meV_per_magnetic_atom": -1.4}, {"order": "spins opposed in half of the Co–Co pairs at 5.80 Å, half at 6.40 Å, half at 6.64 Å and none at 7.21 Å", "energy_meV_per_magnetic_atom": -1.4}, {"order": "spins opposed in all of the Co–Co pairs at 5.80 Å, all at 6.40 Å, all at 6.64 Å and none at 7.21 Å", "energy_meV_per_magnetic_atom": -0.5}, {"order": "spins opposed in none of the Co–Co pairs at 5.80 Å, all at 6.40 Å, all at 6.64 Å and all at 7.21 Å", "energy_meV_per_magnetic_atom": -0.4}, {"order": "parallel spins", "energy_meV_per_magnetic_atom": 0}]}, "structure": {"cell": {"a": 7.205, "b": 7.317, "c": 8.978, "beta": 108.64}, "sites": [["K", "2e", 0.2162, 0.25, 0.0507], ["K", "2e", 0.272, 0.25, 0.5712], ["Co", "2e", 0.7806, 0.25, 0.2033], ["Br", "2e", 0.5819, 0.25, 0.374], ["Br", "2e", 0.6003, 0.25, 0.9255], ["Br", "4f", -0.0044, 0.4955, 0.7363]], "relaxed_in": "r²SCAN+U+rVV10 (U = 2.3 eV on Co)", "starting_structure": "a calculated one from the Alexandria database"}, "ground_state": {"method": "r²SCAN+U+rVV10", "program": "dft", "energy_above_hull_meV_per_atom": 0}, "notes_on_the_results": {"notes": ["By their coarse meshes of k-points, the list's energies can be several meV off.", "Spins are opposed in half of the Co–Co pairs at 5.80 Å and in half at 6.40 Å. The spins form alternating (110) layers, 5.0 Å apart.", "This is the lowest state found from 11 collinear starts. The list's distances and energies, per Co, are from rougher runs with fewer k-points, on the structure relaxed from parallel spins. With the full k-points, and relaxed only where that promised a gain, this state lies 1.4 meV per Co below parallel spins. Relaxing this order promised next to no gain, so its structure is the one to which the parallel start relaxed. The list leaves out further states, from −0.4 up.", "The electrons with a U may settle in several states, and this is the lowest that a search found in this cell."]}}